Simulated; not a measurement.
{"formula": "YPdP", "space_group": "P2_1/m", "property": "Bader charges", "method": {"name": "r²SCAN, with Bader's analysis of the density", "program": "our DFT code", "known_error": "In our tests on over 100 crystals, our DFT code's and VASP's mean charges of an element differed by 0.01 e in the median, and by about 0.3 e at most, in perchlorates, where our DFT code's match a calculation with all the electrons."}, "notes": ["Sites are numbered by element in the order of the structure's list, and are given only where an element's atoms differ by 0.05 e or more.", "A Bader charge is not an oxidation state: in a salt it's usually smaller, and in an alloy it also counts how the atoms share the space.", "Our own script averages the atoms' charges, and gives any maximum of the density on a bond between two like atoms of a non-metal or metalloid to those atoms.", "Electrons between the atoms, as in an electride, count as an atom's unless the density has a maximum there."], "caution": "The crystal's structure or ground state is in some doubt; see the notes after the results.", "values": {"mean_charges_e": {"Y": 1.74, "Pd": -0.51, "P": -1.23}, "charges_of_unlike_sites_e": {"Pd1": -0.55, "Pd2": -0.44, "Pd3": -0.52, "P1": -1.26, "P2": -1.12, "P3": -1.31}, "mean_basin_volumes_Å3": {"Y": 14.3, "Pd": 18.9, "P": 20.5}}, "structure": {"cell": {"a": 6.862, "b": 4.012, "c": 11.715, "beta": 90.63}, "sites": [["Y", "2e", 0.0313, 0.25, 0.1231], ["Y", "2e", 0.1662, 0.25, 0.4224], ["Y", "2e", 0.5354, 0.25, 0.2074], ["Pd", "2e", 0.1254, 0.25, 0.7067], ["Pd", "2e", 0.5036, 0.25, 0.5923], ["Pd", "2e", 0.6483, 0.25, 0.9575], ["P", "2e", 0.2529, 0.25, 0.9192], ["P", "2e", 0.7512, 0.25, 0.4123], ["P", "2e", 0.7581, 0.25, 0.7496]], "relaxed_in": "r²SCAN", "starting_structure": "a calculated one from the Alexandria database"}, "ground_state": {"method": "r²SCAN", "program": "our DFT code", "energy_above_hull_meV_per_atom": 18, "magnetic_order": "none"}, "notes_on_the_results": {"notes": ["The remaining notes are on the crystal's structure and ground state.", "The crystal lies 18 meV per atom above another structure of this formula, one built by analogy with a form of YNiP, in space group P6_3/mmc."]}, "run_times": {"this_property": ["Our DFT code, r²SCAN single point with Bader charges (18 atoms, 270 k-points): 11 s on 16 vCPUs (AMD EPYC)."]}}